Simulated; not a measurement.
{"conductor": "Ir (fcc)", "grain_boundary": "asymmetric 35.4° boundary (1 -4 1)/(-11 -4 5) (Σ27)", "guest": "O", "series": ["One O atom in each repeat of the asymmetric 35.4° boundary (1 -4 1)/(-11 -4 5) (Σ27) of Ir (fcc)"], "method_of_the_energies": "Plane-wave PAW DFT in our DFT code, at 0 K, without vibrations or spin–orbit coupling. The periodic cell has 200 atoms, and two boundaries about 15 Å apart, which an inversion makes alike. r²SCAN relaxed its atoms (to 0.015 eV/Å, on a coarser mesh, and without the program's test for saddles) and its third vector. The energies are single points on a mesh of 22 k-points in the whole zone, in a single layer along the normal, with a Gaussian smearing of 0.15 eV extrapolated to none, and with the search for lower electronic states on. Those in PBEsol and RPBE are on r²SCAN's structures, scaled evenly to each method's own bulk volume. The plane waves fade out smoothly around 570 eV in r²SCAN, 510 eV in PBEsol and 510 eV in RPBE. The segregation energy is the cost of moving the guest to the boundary from the perfect crystal, so a negative one favours the boundary. In the perfect crystal the guest has the lowest of 4 forms that r²SCAN relaxed, in holes that a learned potential proposed or in an atom's place. That cell is fixed, and has 144 sites and 70 k-points. Any of the host's atoms that are gained or lost count at the bulk's energy. The clean boundary has the same cutoffs and k-points.", "method_of_the_resistance": "Landauer transmission at zero bias between two semi-infinite perfect crystals, from plane-wave PAW DFT in our DFT code, in r²SCAN, PBEsol, LAK (the meta-GGA of Lebeda, Aschebrock and Kümmel) and PBEsol+SOC (with spin–orbit coupling), all on one structure. The junction's potential comes from a slab of 298 atoms, with about 15 Å or more of each crystal, k-points that span 38 Å or more, a Gaussian smearing of 0.1 eV and no search for lower electronic states. Each crystal's potential comes from a bulk run of its own. The plane waves fade out smoothly around 570 eV in r²SCAN, 510 eV in PBEsol, 570 eV in LAK and 510 eV in PBEsol+SOC. The conductance per area, G, is averaged over the electrons' energies at 300 K, with the atoms at rest, and is summed over 50 inequivalent k-points in r²SCAN, on a fixed mesh of 12×8. With G₁ and G₂ the perfect crystals' ballistic conductances, the specific resistance is 1/G − (1/G₁ + 1/G₂)/2, a formula that takes the arriving electrons' directions to be randomised. 1 fΩ m² is 10⁻¹⁵ Ω m². The junction is one boundary of the periodic cell, cut midway to the next on each side, and not relaxed again. The program's second, refined self-consistent run was left out.", "structure_found_by": "The clean boundary is the lowest that r²SCAN relaxed after a search on learned potentials. The learned potential PET-MAD relaxed one O atom in each of 173 of the boundary's holes, which gave 123 unlike sites that lie within 4 Å of its plane and beside a disturbed atom. This series takes that potential's three lowest, and others spread evenly over its ranks. This one was number 2 from the lowest, and r²SCAN relaxed it, with no annealing. The guests repeat with the cell.", "tests": "For three lone O and C atoms at such boundaries in Ru and Cu, finer meshes at the boundary changed the segregation energy by at most 0.025 eV (2.5%). A finer sum over k-points, with 15 Å of each crystal in place of 11, changed the added resistance by at most 3% of itself. Thicker grains weren't tested with a guest. Without one, grains about 1.7 times as thick changed the resistance by 7% in MoSi2, by 4% in Cu and by under 2% in seven other conductors. On 15 ordered grain boundaries in 11 conductors, 25 Å of each crystal in the slab changed the resistance by at most 0.5%. As a second code, SIESTA with TBtrans repeated 21 of our smaller general boundaries and faults in PBEsol, on the same structures and by the same formula. Of those, 9 had guests, and all were drawn at random. Our DFT code's whole resistance differed from SIESTA's by a median 0.9%, and by at most 19%.", "lab_check": "We found no usable measurement of what a known amount of an impurity adds to a boundary's resistance. On elemental metals' clean boundaries this method missed its lab check, as in earlier studies, since real polycrystals resisted up to several times as much. These energies haven't been compared with measurements.", "geometry": {"chosen": "At random, from the boundaries with unlike planes on the two sides that fit a small periodic cell, are turned by over 15° and lie over 10° from a symmetric one, leaving out those near Σ3 to Σ11. It stands for a general boundary, but isn't a draw from a real film's.", "lower grain": {"plane": "(1 -4 1)", "along_x": "[1 0 -1]"}, "upper grain": {"plane": "(-11 -4 5)", "along_x": "[1 -4 -1]"}, "disorientation_deg": 35.4, "that_smallest_equivalent_rotation's_axis_from_the_boundary's_normal_deg": 18, "sigma": 27, "largest_strain_of_either_grain_in_the_plane_percent": 0.0, "r²SCAN_lattice_constants_A": [3.845, 3.845, 3.845]}, "doubts": ["Some of these results are doubtful; see the notes after them."], "guests_per_nm2": 1.06, "segregation_energy_eV": {"r²SCAN": -2.52, "PBEsol": -2.73, "RPBE": -2.34}, "resistance": {"r²SCAN": {"specific_resistance_fOhm_m2": 0.645, "conductance_per_fOhm_m2": 0.8799, "perfect_crystal's_ballistic_conductance_per_fOhm_m2": {"lower grain": 2.06, "upper grain": 2.02}, "percent_of_channels_reflected": {"lower grain": 57.2, "upper grain": 56.3}, "percent_that_must_reflect_for_want_of_a_channel_at_the_same_wavevector_of_this_cell": {"lower grain": 5.0, "upper grain": 3.0}, "change_in_the_resistance_on_every_other_k_point_percent": 0.6}, "PBEsol": {"specific_resistance_fOhm_m2": 0.627, "conductance_per_fOhm_m2": 0.8976, "perfect_crystal's_ballistic_conductance_per_fOhm_m2": {"lower grain": 2.07, "upper grain": 2.03}, "percent_of_channels_reflected": {"lower grain": 56.6, "upper grain": 55.9}, "percent_that_must_reflect_for_want_of_a_channel_at_the_same_wavevector_of_this_cell": {"lower grain": 5.0, "upper grain": 3.0}, "change_in_the_resistance_on_every_other_k_point_percent": 0.4}, "LAK": {"specific_resistance_fOhm_m2": 0.681, "conductance_per_fOhm_m2": 0.8474, "perfect_crystal's_ballistic_conductance_per_fOhm_m2": {"lower grain": 2.02, "upper grain": 1.98}, "percent_of_channels_reflected": {"lower grain": 58.1, "upper grain": 57.3}, "percent_that_must_reflect_for_want_of_a_channel_at_the_same_wavevector_of_this_cell": {"lower grain": 5.0, "upper grain": 3.0}, "change_in_the_resistance_on_every_other_k_point_percent": 0.9}, "PBEsol+SOC": {"specific_resistance_fOhm_m2": 0.658, "conductance_per_fOhm_m2": 0.8504, "perfect_crystal's_ballistic_conductance_per_fOhm_m2": {"lower grain": 1.94, "upper grain": 1.93}, "percent_of_channels_reflected": {"lower grain": 56.1, "upper grain": 55.8}, "percent_that_must_reflect_for_want_of_a_channel_at_the_same_wavevector_of_this_cell": {"lower grain": 4.0, "upper grain": 3.0}, "change_in_the_resistance_on_every_other_k_point_percent": -0.3}}, "its_range_across_methods_as_percent_of_their_mean": 8.3, "resistivity_that_one_such_boundary_across_a_line_every_10_nm_would_add_uOhm_cm": {"r²SCAN": 6.45, "PBEsol": 6.27, "LAK": 6.81, "PBEsol+SOC": 6.58}, "the_clean_boundary": {"r²SCAN_energy_J_m2": 1.98, "specific_resistance_fOhm_m2": {"r²SCAN": 0.622, "PBEsol": 0.611, "LAK": 0.649, "PBEsol+SOC": 0.649}}, "added_resistance": {"fOhm_m2": {"r²SCAN": 0.023, "PBEsol": 0.016, "LAK": 0.032, "PBEsol+SOC": 0.01}, "as_percent_of_the_clean": {"r²SCAN": 3.7, "PBEsol": 2.6, "LAK": 4.9, "PBEsol+SOC": 1.5}, "agreement": "It's within our margin of 1.5% in some of the methods.", "fOhm_m2_on_every_other_k_point": {"r²SCAN": 0.018, "PBEsol": 0.011, "LAK": 0.026, "PBEsol+SOC": 0.007}}, "the_boundary": {"about": "In r²SCAN, against the perfect crystal with as many atoms. An atom is disturbed if its dozen or so nearest neighbours lie, as a root mean square, over 0.27 Å from their places on either side. Those counts, the distances and the holes are of the host's atoms alone. A guest's neighbours reach to 1.25 times its shortest bond to another element, allowing for the atoms' sizes.", "guests": [{"height_over_the_boundary's_plane_A": -0.7, "neighbours_A": [["Ir", 2.05], ["Ir", 2.13], ["Ir", 2.14], ["Ir", 2.14]], "Voronoi_volume_A3": 14.0, "Bader_charge_e": -0.89}], "the_guest_in_the_bulk": {"sort": "in an atom's place", "neighbours_A": [["Ir", 1.98], ["Ir", 1.98], ["Ir", 1.98]], "Voronoi_volume_A3": 13.6, "Bader_charge_e": -0.85}, "farthest_that_a_host_atom_moved_A": 1.47, "with_the_guests": {"repeat's_area_A2": 94.1, "excess_volume_A3_per_A2": 0.44, "disturbed_atoms_per_nm2": 36.1, "thickness_of_their_layer_A": 6.0, "change_in_pairs_within_3.28_A_per_nm2": {"Ir–Ir": -29.8}, "shortest_distances_A": {"Ir–Ir": {"here": 2.46, "in_the_bulk": 2.72}}, "roomiest_hole's_distance_to_its_atoms_A": {"here": 2.26, "in_the_bulk": 1.92}}, "clean": {"repeat's_area_A2": 94.1, "excess_volume_A3_per_A2": 0.39, "disturbed_atoms_per_nm2": 39.3, "thickness_of_their_layer_A": 6.6, "change_in_pairs_within_3.28_A_per_nm2": {"Ir–Ir": -24.4}, "shortest_distances_A": {"Ir–Ir": {"here": 2.48, "in_the_bulk": 2.72}}, "roomiest_hole's_distance_to_its_atoms_A": {"here": 2.18, "in_the_bulk": 1.92}}}, "structure": {"repeat_in_the_plane_A": [[8.1564, 0.0, 0.0], [2.7188, 11.5349, 0.0]], "lower_crystal": {"fills_the_heights_below_A": 0.0, "vectors_A": [[-2.7188, 0.0, 0.0], [0.0, -11.5349, 0.0], [1.3594, -4.4858, 0.4531]], "atoms_A": [["Ir", 0.68, 2.243, -0.227]]}, "atoms_between_A": [["Ir", 10.216, 9.289, 0.25], ["Ir", 7.479, 9.303, 0.266], ["Ir", 4.768, 9.305, 0.287], ["Ir", 6.118, 4.784, 0.61], ["Ir", 8.822, 4.815, 0.657], ["Ir", 3.404, 4.808, 0.662], ["Ir", 2.023, 0.314, 1.105], ["Ir", 4.749, 0.334, 1.13], ["Ir", 7.481, 0.312, 1.144], ["Ir", 8.811, 7.394, 1.626], ["Ir", 6.112, 7.365, 1.636], ["Ir", 3.42, 7.393, 1.655], ["Ir", 7.439, 2.855, 1.979], ["Ir", 4.76, 2.865, 1.991], ["Ir", 2.029, 2.877, 1.995], ["Ir", 8.878, 9.895, 2.496], ["Ir", 3.444, 9.944, 2.553], ["Ir", 6.098, 9.927, 2.556], ["Ir", 7.461, 5.433, 2.88], ["Ir", 2.023, 5.424, 2.897], ["Ir", 4.763, 5.419, 2.908], ["Ir", 6.149, 0.96, 3.37], ["Ir", 3.341, 0.967, 3.388], ["Ir", 0.685, 0.977, 3.428], ["Ir", 2.028, 7.987, 3.903], ["Ir", 7.527, 8.05, 3.935], ["Ir", 4.704, 8.136, 4.109], ["Ir", 8.754, 3.51, 4.174], ["Ir", 3.404, 3.506, 4.221], ["Ir", 6.106, 3.527, 4.283], ["Ir", 7.523, 10.653, 4.599], ["Ir", 10.232, 10.614, 4.731], ["Ir", 4.732, 10.763, 4.936], ["Ir", 3.383, 6.075, 5.076], ["Ir", 8.824, 6.05, 5.17], ["Ir", 6.115, 5.983, 5.174], ["Ir", 4.737, 1.643, 5.509], ["O", 6.219, 7.977, 5.617], ["Ir", 7.482, 1.62, 5.655], ["Ir", 1.878, 3.797, 6.258], ["Ir", 3.014, 8.409, 6.332], ["Ir", 7.445, 4.197, 6.53], ["Ir", 4.843, 4.063, 6.597], ["Ir", 8.859, 9.718, 6.667], ["Ir", 1.723, 1.242, 6.864], ["Ir", 6.605, 11.18, 6.877], ["Ir", 8.975, 7.233, 7.477], ["Ir", 3.037, 5.736, 7.528], ["Ir", 6.645, 8.631, 7.605], ["Ir", 4.417, 10.158, 7.703], ["Ir", 7.604, 0.183, 7.873], ["Ir", 5.327, 1.672, 8.047], ["Ir", 3.075, 3.122, 8.349], ["Ir", 6.71, 6.088, 8.469], ["Ir", 8.978, 4.68, 8.502], ["Ir", 4.433, 7.632, 8.672], ["Ir", 2.191, 9.149, 8.792], ["Ir", 8.072, 10.638, 8.982], ["Ir", 3.068, 0.613, 9.163], ["Ir", 0.801, 2.054, 9.279], ["Ir", 6.72, 3.568, 9.338], ["Ir", 4.468, 5.078, 9.568], ["Ir", 2.144, 6.613, 9.78], ["Ir", 8.026, 8.052, 9.856], ["Ir", 5.787, 9.553, 10.02], ["Ir", 3.53, 11.051, 10.156], ["Ir", 6.7, 1.015, 10.283], ["Ir", 4.472, 2.516, 10.52], ["Ir", 2.181, 4.007, 10.686], ["Ir", 8.047, 5.515, 10.834], ["Ir", 5.8, 6.991, 10.928], ["Ir", 3.527, 8.5, 11.103], ["Ir", 9.411, 9.982, 11.237], ["Ir", 7.159, 11.483, 11.393], ["Ir", 2.164, 1.445, 11.563], ["Ir", 8.044, 2.939, 11.668], ["Ir", 5.8, 4.437, 11.837], ["Ir", 3.534, 5.938, 11.995], ["Ir", 9.407, 7.447, 12.169], ["Ir", 7.145, 8.927, 12.292], ["Ir", 4.894, 10.419, 12.433], ["Ir", 8.063, 0.37, 12.583], ["Ir", 5.814, 1.867, 12.748], ["Ir", 3.542, 3.363, 12.91], ["Ir", 1.257, 4.865, 13.049], ["Ir", 7.152, 6.364, 13.219], ["Ir", 4.893, 7.854, 13.351], ["Ir", 2.628, 9.347, 13.497], ["Ir", 8.517, 10.843, 13.664], ["Ir", 3.523, 0.808, 13.803], ["Ir", 1.25, 2.303, 13.952], ["Ir", 7.159, 3.794, 14.126], ["Ir", 4.894, 5.282, 14.254], ["Ir", 2.623, 6.783, 14.407], ["Ir", 8.512, 8.286, 14.577], ["Ir", 6.246, 9.778, 14.718], ["Ir", 3.979, 11.27, 14.862], ["Ir", 7.158, 1.231, 15.019], ["Ir", 4.895, 2.721, 15.171], ["Ir", 2.623, 4.215, 15.311]], "upper_crystal": {"fills_the_heights_above_A": 15.395, "vectors_A": [[8.1564, 0.0, 0.0], [2.7188, 11.5349, 0.0], [-2.2657, 1.4953, 0.151]], "atoms_A": [["Ir", 2.625, 4.222, 15.32]]}}, "notes_on_the_results": {"doubts": ["The host has changed its form, which the added resistance includes. With the guests taken out again, r²SCAN relaxes it to 0.38 eV a repeat above the clean form, where it has 0.663 fΩ m² against the clean form's 0.622."]}, "run_times": ["relaxations of the guest in the boundary's holes, on the learned potential PET-MAD (200 atoms): 585 s on 32 vCPUs (Intel Xeon).", "r²SCAN relaxation of the boundary with its guest, in our DFT code (200 atoms): 20 s on one H100.", "r²SCAN relaxation of the clean boundary, in our DFT code (198 atoms): 70 s on 32 vCPUs (AMD EPYC).", "relaxations of the guest in the perfect crystal's holes, on the learned potential PET-MAD (145 atoms): 149 s on 32 vCPUs (AMD EPYC).", "r²SCAN relaxation of the guest in the perfect crystal, in our DFT code, 4 runs (144 to 145 atoms): 18 to 30 s each on one H200.", "r²SCAN single point of the perfect supercell, in our DFT code, 2 runs (144 atoms): 12 to 70 s each on one H200.", "r²SCAN single point of the guest in the perfect crystal, in our DFT code (144 atoms): 111 s on one H200.", "PBEsol relaxation of the bulk, in our DFT code (1 atoms): 6 s on 16 vCPUs (AMD EPYC).", "PBEsol single point of the guest in the perfect crystal, in our DFT code (144 atoms): 69 s on one H200.", "PBEsol single point of the perfect supercell, in our DFT code (144 atoms): 47 s on one H200.", "RPBE relaxation of the bulk, in our DFT code (1 atoms): 9 s on 16 vCPUs (AMD EPYC).", "RPBE single point of the guest in the perfect crystal, in our DFT code (144 atoms): 69 s on one H200.", "RPBE single point of the perfect supercell, in our DFT code (144 atoms): 40 s on one H200.", "r²SCAN single point of the bicrystal with its guests, in our DFT code (200 atoms): 88 s on one H100.", "r²SCAN single points of the grains' perfect crystals, in our DFT code (1 atoms): 15 s on one H200.", "PBEsol single point of the bicrystal with its guests, in our DFT code (200 atoms): 1,372 s on 32 vCPUs (AMD EPYC 9755).", "PBEsol single points of the grains' perfect crystals, in our DFT code (1 atoms): 12 s on one H100.", "RPBE single point of the bicrystal with its guests, in our DFT code (200 atoms): 713 s on 32 vCPUs (AMD EPYC).", "RPBE single points of the grains' perfect crystals, in our DFT code (1 atoms): 11 s on one H100.", "r²SCAN single point of the bicrystal, in our DFT code (198 atoms): 78 s on one H200.", "PBEsol single point of the bicrystal, in our DFT code (198 atoms): 35 s on one H100.", "RPBE single point of the bicrystal, in our DFT code (198 atoms): 37 s on one H100.", "r²SCAN transmission in our DFT code, 3 runs (297 to 298 atoms): 262 to 270 s each on one H100.", "PBEsol transmission in our DFT code, 2 runs (297 to 298 atoms): 232 to 238 s each on one H100.", "LAK transmission in our DFT code, 2 runs (297 to 298 atoms): 265 to 271 s each on one H100.", "transmission in our DFT code, with no result as it ran out of memory, 2 runs: 172 to 202 s each on one H100.", "PBEsol+SOC transmission in our DFT code, in which at least one calculation stopped for want of memory, 2 runs: 5 to 10 s each on 32 vCPUs (Intel Xeon).", "PBEsol+SOC transmission in our DFT code, 2 runs (297 to 298 atoms): 2,487 to 2,496 s each on one H100.", "r²SCAN relaxation of the boundary with its guests taken out again, in our DFT code (198 atoms): 20 s on one H100."]}